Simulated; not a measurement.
{"step": "CH2NH2* → CHNH2* + H*", "face": "NiSi(010)", "about": "Part of a network of reactions for the thermal atomic layer deposition of NiSi on itself. The slab was cut from the crystal at rev-vdW-DF2's lattice (a = 5.156, b = 3.364, c = 5.600 Å), and is 6.7 Å thick, with its lowest 40% of atoms held and Ni and Si outermost. In rev-vdW-DF2 its surface energy is 16% above that of the lowest face that was tried, (111), at chemical potentials midway between those of the film's equilibria with its two neighbouring solids. In rev-vdW-DF2's tests of this slab with Cl, CO and an adatom, a finer k-mesh than the energies' moved an energy of adsorption by up to 0.01 eV (0.9%), a wider cell (where the site was the same) by 0.05 eV (3.9%), and more held layers by 0.03 eV (2.3%), where the percentages are of those energies' mean size. Large adsorbates in the wide cell also shift the top atoms sideways, by up to 0.5 Å, which those tests don't cover. ", "method": "Plane-wave PAW DFT in our DFT code. rev-vdW-DF2 made the structures and vibrations, from starts that learned potentials proposed, and r²SCAN+rVV10, optB88-vdW and RPBE are single points on those structures. optB88-vdW is close kin to rev-vdW-DF2, so their agreement shows little, and RPBE has no dispersion, so it binds large fragments too weakly. A star marks what is adsorbed. Each fragment is alone in its cell on a clean face, where a film that grows is crowded and rough. Energies are electronic, with no zero-point energy unless they say so. The slab is Ni40Si40, with its lowest 32 atoms held, in a cell of 1.16 nm² by 22.5 Å, with a dipole correction. Its k-mesh is 2×2 shifted for structures and 3×3 shifted for energies, which are extrapolated from a Gaussian smearing of 0.2 eV. Each energy had a search for lower electronic states. rev-vdW-DF2's also tested for a magnet, and the other methods have spin only where it found one. Wavenumbers are with the slab held still, so by the reduced mass the stretch of a bond to one of its atoms is too low, by up to about half where that atom is much the lighter. Reactants and products are each at their lowest found, and apart, from runs that aren't among those timed here. Atoms count as bonded within 1.22 times the sum of their covalent radii plus 0.1 Å, and hollows of different stacking aren't told apart.", "search": "The learned potential PET-MAD began 18 scans and 40 guesses with the bonds half made, and refined the lowest, which it also tried at 24 other places. Another learned potential climbed from 32 copies of the lowest tops. DFT tried 4 of the lowest paths, and a lower one may exist. Moves between sites and conformers are taken to be faster than the step. One calculator jumped between all these structures, which is the likely cause of any warning on its trajectory's energy.", "known_errors": ["Against 15 barriers of small molecules on Ru, Rh, Ir and NiAl, derived from measurements (three are those of functionals that match molecular beams, one of them RPBE), the mean absolute error was 0.41 eV (46% of the mean size) in rev-vdW-DF2, 0.50 (55%) in r²SCAN+rVV10, 0.35 (39%) in optB88-vdW and 0.16 (18%) in RPBE. On average rev-vdW-DF2 put the 7 from the gas 0.56 eV (77%) too low, the 5 splittings on the surface 0.29 eV (31%) too low and the 3 recombinations 0.28 eV (22%) too high. In rev-vdW-DF2, 29 differences between them of over 0.2 eV (0.87 on average) were 58% off, and 86% had the right sign. So rev-vdW-DF2 missed our pass mark (0.2 eV and 25%, with differences under 50% off and 85% right in sign). RPBE met it. Trends between faces are barely tested. No measured case had a halogen, a precursor or a large ligand, or was on Mo or a silicide.", "A random 162 steps were searched again on PET-MAD alone, about three times as hard and from another seed. In rev-vdW-DF2 its top was over 0.1 eV lower (about 14% of a typical barrier) in 24, and that much higher in 11. Only 10 of the lower ones were converged saddles that lead to the products, and those were at most 0.5 eV lower.", "As a test of the program alone, VASP made r²SCAN+rVV10 single points on the same structures for 1099 steps of smaller fragments without spin. Its barriers differed from our DFT code's by a mean 0.004 eV (0.6% of their mean size), and by at most 0.03."], "outcome": "The top is a saddle that was converged on DFT's forces, with a negative curvature along its mode. DFT relaxations from its two sides gave the structures before and after it. Those could stop at 0.05 eV/Å, so either may be a shelf and no true minimum.", "top_above_the_reactants_eV": {"rev-vdW-DF2": 1.43, "r²SCAN+rVV10": 1.56, "optB88-vdW": 1.41, "RPBE": 1.31, "range": "0.25 eV, 18% of their mean size (0.15 eV without RPBE)"}, "reaction_energy_eV": {"rev-vdW-DF2": 0.3, "r²SCAN+rVV10": 0.24, "optB88-vdW": 0.28, "RPBE": 0.34, "range": "0.10 eV, 34% of their mean size (0.06 eV without RPBE)", "signs": "agree"}, "rates": {"about": "By transition-state theory, at kT/h over the highest in free energy of the top and the two sides, with no tunnelling, diffusion or count of equivalent paths. Where two fragments meet, a constant is per site, and is to be multiplied by both coverages. The adsorbate's atoms vibrate harmonically on a rigid slab, with imaginary modes and those under 50 cm⁻¹ raised to that, which understates the entropy of what is loosely bound.", "°C": [200, 300, 400], "forward": {"rev-vdW-DF2_zero_point_change_to_the_top_eV": -0.19, "rev-vdW-DF2_prefactor_over_the_top_at_300_°C_per_s": "4.8e+13", "log10_rate_constant_per_s": {"rev-vdW-DF2": [0.3, 2.7, 4.4], "r²SCAN+rVV10": [-1.0, 1.6, 3.5], "optB88-vdW": [0.5, 2.9, 4.6], "RPBE": [1.6, 3.8, 5.4], "range": [2.6, 2.2, 1.9], "range_without_RPBE": [1.5, 1.3, 1.1]}}, "backward": {"rev-vdW-DF2_zero_point_change_to_the_top_eV": -0.07, "rev-vdW-DF2_prefactor_over_the_top_at_300_°C_per_s": "6.7e+13", "log10_rate_constant_per_s": {"rev-vdW-DF2": [2.3, 4.4, 5.9], "r²SCAN+rVV10": [0.4, 2.8, 4.5], "optB88-vdW": [2.4, 4.5, 6.0], "RPBE": [4.1, 5.9, 7.1], "range": [3.7, 3.1, 2.6], "range_without_RPBE": [2.0, 1.7, 1.5]}}}, "in_rev-vdW-DF2": {"apart": {"CH2NH2*": "C to 1 Si; N to 1 Si", "CHNH2*": "C to 2 Si; N to 1 Ni", "H*": "H to 1 Si"}, "along_the_path": {"before": {"eV_against_the_top_on_the_structures_mesh": -0.9, "parting_C1–H3_Å": 1.1, "bonded": "C to 1 Si; N to 1 Ni"}, "top": {"eV_against_the_top_on_the_structures_mesh": 0.0, "parting_C1–H3_Å": 1.67, "bonded": "C to 1 Si; H to 1 Si"}, "after": {"eV_against_the_top_on_the_structures_mesh": -0.38, "parting_C1–H3_Å": 2.81, "bonded": "C to 1 Si; H to 1 Si"}}, "at_the_top": {"bonds_to_the_slab_Å": {"C1–Si(s)": [1.92], "H3–Si(s)": [1.6]}, "own_bonds_Å": {"C1–H2": 1.1, "C1–N4": 1.34, "N4–H5": 1.02, "N4–H6": 1.02}, "bader_charge_e": -0.76, "bader_charges_e": {"C1": -0.06, "H2": 0.07, "H3": -0.46, "N4": -1.12, "H5": 0.41, "H6": 0.4}, "work_function_eV": {"clean": 5.01, "with_it": 4.04}, "largest_move_of_a_slab_atom_Å": 0.14, "wavenumbers_cm-1": "702i 69 139 280 306 467 487 585 714 991 1063 1272 1329 1564 1593 3014 3345 3513", "structure_Å": "C1 0.00 0.00 1.75; H2 -1.01 0.28 2.09; H3 -0.59 -1.50 1.31; N4 0.89 -0.19 2.73; H5 1.86 -0.39 2.48; H6 0.61 -0.38 3.69; Si(s) 0.66 0.57 0.04; Si(s) -1.42 -1.89 -0.01"}}, "run_times": ["a search for a fragment's poses with the learned potential PET-MAD (86 atoms): 256 s on 16 vCPUs (Intel Xeon).", "a search for a step's saddles with the learned potential PET-MAD (86 atoms): 614 s on 16 vCPUs (AMD EPYC).", "rev-vdW-DF2 search for a saddle and its ends in our DFT code, with the learned potential PET-MAD choosing the steps, 2 runs (86 atoms): 763 to 953 s each on 16 vCPUs (AMD EPYC, Intel Xeon).", "rev-vdW-DF2 relaxation of a slab in our DFT code (80 atoms): 40 s on 16 vCPUs (Intel Xeon).", "rev-vdW-DF2 single point on a slab in our DFT code, with a search for lower electronic states, 3 runs (80 to 86 atoms): 25 to 288 s each on 16 vCPUs (AMD EPYC, Intel Xeon).", "r²SCAN+rVV10 single point on a slab in our DFT code, with a search for lower electronic states, 2 runs (80 to 86 atoms): 243 to 451 s each on 16 vCPUs (Intel Xeon).", "optB88-vdW single point on a slab in our DFT code, with a search for lower electronic states, 2 runs (80 to 86 atoms): 41 to 48 s each on 16 vCPUs (AMD EPYC, Intel Xeon).", "RPBE single point on a slab in our DFT code, with a search for lower electronic states, 2 runs (80 to 86 atoms): 28 to 48 s each on 16 vCPUs (AMD EPYC).", "searches for saddles and their ends with a learned potential, and not DFT (86 atoms): 7 s on one shared H100.", "rev-vdW-DF2 force constants of an adsorbate by finite differences in our DFT code (86 atoms): 996 s on 16 vCPUs (Intel Xeon)."]}